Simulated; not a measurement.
{"formula": "Ca2YNi6Zn9", "space_group": "P6/mmm", "property": "optical response and colour of a metal", "method": {"name": "r²SCAN", "program": "dft", "known_error": "In our tests on 21 metals, its reflectance near 633 nm missed the measured one by 4 percentage points in the median, but by 19 to 28 in copper, TiN and AuAl₂, and in an earlier test by 38 in VN."}, "notes": ["The spectrum is that of independent particles, without local fields or spin–orbit coupling. The free electrons' damping isn't calculated, but taken as 0.1 eV. The transitions between bands are smeared by 0.1 eV, and their lifetimes, which would smooth peaks and dips, are left out.", "A reflectance is a flat surface's at normal incidence, and the colour is that of its mirror reflection in daylight. They and ε are means over polarisations. The film is free-standing and has that mean ε, and the sunlight is AM1.5G. The sphere is far smaller than the wavelength, and a value for a range is a mean over photon energy. The dip is the lowest clear local minimum from 390 to 750 nm, and its place is only rough.", "The lowest plasmon is taken as the first energy at which ε₁ rises through zero with an ε₂ under 2, or under 5 if that zero is sharp. The strongest peak of energy loss can lie far higher. Over 8 eV ε₁ often grazes zero, so the plasmon can be many eV wide, and another zero could have counted. Its energy hasn't been tested against measurement."], "values": {"unscreened_plasma_energy_of_free_electrons_eV": 4.36, "least_unscreened_plasma_energy_over_polarisations_eV": 3.37, "polarisation_of_plasmon_and_onset": "along c", "lowest_plasmon_eV": 12.56, "interband_onset_eV": null, "reflectance_percent": {"450 nm": 51, "550 nm": 55, "633 nm": 59, "650 nm": 60}, "permittivity_at_633_nm": {"ε1": -5.5, "ε2": 16}, "dip_in_reflectance": {"wavelength_nm": 430, "reflectance_percent": 49}, "interband_ε2": {"0.5 eV": 81, "0.75 eV": 47, "1 eV": 33, "1.25 eV": 22, "1.5 eV": 17, "2 eV": 15, "3 eV": 12, "5 eV": 4.3}, "plasmonic_quality_−ε1/ε2_at_633_nm": 0.35, "colour_CIELAB": {"L*": 79, "a*": 1, "b*": 5, "C*": 5}, "sunlight_absorbed_by_an_opaque_piece_percent": 35, "daylight_through_a_10_nm_film_percent": 30, "width_of_hyperbolic_range_eV": 0.0, "absorption_of_a_small_sphere_in_water_um2_per_um3": {"400 to 700 nm": 21, "700 to 1350 nm": 5.2}, "mean_interband_ε2_from_800_to_2500_nm": 36}, "structure": {"cell": {"a": 8.814, "c": 4.106}, "sites": [["Ca", "2c", "1/3", "2/3", 0], ["Y", "1b", 0, 0, 0.5], ["Ni", "6m", 0.1802, 0.3604, 0.5], ["Zn", "3g", 0.5, 0, 0.5], ["Zn", "6j", 0.2899, 0, 0]], "relaxed_in": "r²SCAN", "starting_structure": "a guess, made by putting other elements into another crystal's structure, and relaxing or resizing it with learned potentials"}, "ground_state": {"method": "r²SCAN", "program": "dft", "energy_above_hull_meV_per_atom": 0, "magnetic_order": "none"}, "notes_on_the_results": {"notes": ["The free electrons' plasma energy is 4.36 eV (3.4 across c and 5.9 along c). The plasmon is given for light polarised along c, where the crystal conducts best. That polarisation's ε₁ first rises through zero at 6.81 eV, but with an ε₂ of 3.4 that is too damped to count as a plasmon. With such a loss a zero counts only if its width is under a fifth of its energy, and this one's width is 6.54 eV. The lowest zero that is sharp, or has little loss, is the plasmon at 12.56 eV.", "Up to 8 eV, the mean ε₂ of the transitions between bands has a local peak of 4.4 at 7.5 eV. For light polarised along c, the ε₂ of the transitions between bands is already over 1 at 0.3 eV, the lowest energy that is looked at, so no onset is given. A clear window, in which it stays under 1 just above the plasmon, is looked for only where the plasmon lies under 5 eV.", "At 633 nm, depending on the polarisation, it reflects 58% across c and 61% along c, a contrast of 2 points by the unrounded values.", "The absorption of a small sphere of it in water has no strong, clear peak between 0.5 and 5 eV, but rises to 97 μm² per μm³ by 5 eV. The sphere's plasmon needs ε₁ near −3.5 and a small ε₂.", "From 6.82 eV to 7.36 eV, ε₁ is negative for one polarisation and positive for another. But to count as hyperbolic it has to be larger in size than ε₂ in both, and no such range is 0.05 eV wide. Within that stretch it comes nearest at 7.20 eV, where ε is −0.42 + 4.0i across c and 0.32 + 4.1i along c."]}, "run_times": {"this_property": ["r²SCAN single point with independent-particle optics (18 atoms, 275 k-points, 255 bands, k·p interpolation between the k-points): 3.0 min on 4 vCPUs (AMD EPYC)."]}}